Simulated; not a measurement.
{"formula": "Na6MnTe4", "space_group": "P6_3mc", "property": "lattice thermal conductivity", "of": {"temperature_K": 300}, "method": {"name": "the phonons' Boltzmann equation with three-phonon, four-phonon and isotope scattering but none by spins, and wave-like tunnelling between branches, on forces from r²SCAN+rVV10", "program": "The DFT code, phono3py 4.13 and FourPhonon 1.3, with our own scripts for the force constants", "known_error": "In our test of r²SCAN near 300 K on 7 crystals with such strongly damped phonons, it was typically a factor of 1.4 from the measured value, and mostly too low. None of those was a metal or a magnet, or held hydrogen."}, "notes": ["The conductivity is a mean over directions, for the perfect lattice as it is at 0 K, whether or not that survives to this temperature.", "The force constants were fitted to the forces in 32 randomly displaced supercells, with Born charges found by perturbation theory with PBEsol+U, on the crystal as relaxed in that, with a U of 3.9 eV on Mn.", "The strongest bonds set the cubic forces' share, which says little of a loosely held atom.", "The carriers' medians are weighted by the heat that each mode carries, and that of the free path needn't be the product of the other two. These medians follow whichever modes still carry the heat, so more scattering can raise them.", "Branches are counted from the lowest at each wavevector.", "The phonons' mesh has 343 wavevectors, and a listed mode's share of the heat is that of all its equivalent wavevectors together. The modes nearest Γ also stand for the longer waves that the mesh misses, so their shares, and those of the lowest frequencies, depend on the mesh. The four-phonon rates are sampled at random, so the lifetime and share of a mode that is scattered mostly that way can be far off.", "Tunnelling between branches is in the conductivity, and is left out of the shares of the heat and of the medians.", "An element's sites are numbered in the order in which the structure lists them.", "The heat capacity and the diffusivity too are the vibrations' alone.", "Wavevectors q are in the reciprocal axes of the conventional cell.", "The values leave out spin–orbit coupling.", "The remaining notes are on the crystal's structure and ground state.", "Without a U, the gap in r²SCAN+rVV10 of a compound with moments on an open d shell can be several times too narrow.", "With spin–orbit coupling a gap in r²SCAN+rVV10 is usually too narrow, so it needn't be nearer the real one than the gap without.", "r²SCAN+rVV10 can choose the wrong magnetic order, or give one to a crystal that really has none."], "caution": "Some of these results are doubtful; see the notes after them.", "values": {"conductivity_W_per_m_K": 0.63, "conductivity_by_axis_W_per_m_K": {"a": 0.63, "b": 0.63, "c": 0.64}, "isotopically_pure_conductivity_W_per_m_K": 0.63, "conductivity_in_100_nm_grains_W_per_m_K": 0.53, "frequency_below_which_heat_is_carried_in_100_nm_grains_cm-1": {"50%": 25, "90%": 65}, "percent_of_heat_by_the_lowest_three_branches_in_100_nm_grains": 63, "lattice_thermal_diffusivity_mm2_per_s": 0.47, "isochoric_heat_capacity_MJ_per_m3_K": 1.34, "heat_carriers": {"median_free_path_nm": 15, "median_speed_km_per_s": 1.4, "median_lifetime_ps": 10, "percent_of_heat_capacity_that_carries_half_the_heat": 0.55}, "frequency_below_which_heat_is_carried_cm-1": {"50%": 24, "90%": 60}, "percent_of_heat_by_frequency_cm-1": {"0 to 10": 10, "10 to 20": 33, "20 to 30": 21, "30 to 40": 12, "40 to 50": 8, "50 to 60": 6, "60 to 70": 3, "70 to 80": 2, "over 80": 5}, "percent_of_heat_by_branch": {"1": 19, "2": 21, "3": 30, "4": 3, "5": 3, "6": 3, "7 to 66": 20}, "modes_that_carry_the_most_heat": [{"branch": 3, "at": "q = (1/7, 0, 0)", "equivalent_wavevectors": 6, "frequency_cm-1": 18, "speed_km_per_s": 3.2, "lifetime_ps": 26, "percent_of_heat": 9.8}, {"branch": 3, "at": "q = (1/7, 0, 1/7)", "equivalent_wavevectors": 12, "frequency_cm-1": 24, "speed_km_per_s": 2.7, "lifetime_ps": 14, "percent_of_heat": 7.6}, {"branch": 2, "at": "q = (1/7, 0, 1/7)", "equivalent_wavevectors": 12, "frequency_cm-1": 13, "speed_km_per_s": 1.5, "lifetime_ps": 33, "percent_of_heat": 5.8}, {"branch": 1, "at": "q = (1/7, 0, 0)", "equivalent_wavevectors": 6, "frequency_cm-1": 8, "speed_km_per_s": 1.5, "lifetime_ps": 59, "percent_of_heat": 5.0}, {"branch": 3, "at": "q = (0, 0, 1/7)", "equivalent_wavevectors": 2, "frequency_cm-1": 18, "speed_km_per_s": 2.7, "lifetime_ps": 32, "percent_of_heat": 4.0}, {"branch": 1, "at": "q = (1/7, 0, 1/7)", "equivalent_wavevectors": 12, "frequency_cm-1": 13, "speed_km_per_s": 1.5, "lifetime_ps": 17, "percent_of_heat": 2.7}, {"branch": 2, "at": "q = (1/7, 0, 0)", "equivalent_wavevectors": 6, "frequency_cm-1": 8, "speed_km_per_s": 1.5, "lifetime_ps": 24, "percent_of_heat": 2.0}, {"branch": 2, "at": "q = (1/7, 1/7, 1/7)", "equivalent_wavevectors": 12, "frequency_cm-1": 18, "speed_km_per_s": 1.6, "lifetime_ps": 13, "percent_of_heat": 2.0}], "heat_capacity_weighted_anharmonic_linewidth_percent_of_frequency": 5.3, "cubic_forces_at_classical_thermal_displacements_percent_of_harmonic": 28, "four_phonon_percent_of_heat_carrying_phonons_scattering": 18, "tunnelling_percent_of_conductivity": 25}, "structure": {"cell": {"a": 9.999, "c": 7.62}, "sites": [["Na", "6c", 0.1498, 0.8502, 0], ["Na", "6c", 0.4738, 0.5262, 0.3271], ["Mn", "2b", "1/3", "2/3", 0.7056], ["Te", "2b", "1/3", "2/3", 0.0644], ["Te", "6c", 0.1842, 0.8158, 0.5964]], "relaxed_in": "r²SCAN+rVV10", "starting_structure": "a measured one from the Crystallography Open Database"}, "ground_state": {"method": "r²SCAN+rVV10", "program": "dft", "energy_above_hull_meV_per_atom": 6, "magnetic_order": "antiferromagnetic"}, "notes_on_the_results": {"notes": ["The forces are those of the antiferromagnetic state that was calculated, at 0 K. Its spins then have less symmetry than the crystal, so the fit averages the force constants over their domains, and misses the harmonic forces by 0.2%. Heat that the spins carry is left out, and so is their scattering of phonons. That scattering would lower the lattice's part, above all where the spins are disordered. In our test at 300 K, MnF₂, MnO and MnTe, and NiO and Fe₂O₃ with a U, came out at 0.7 to 1.4 times their measured conductivities, but Cr₂O₃ at 3.4 times.", "The conductivity would be 17% higher without four-phonon scattering, and unchanged in the relaxation-time approximation.", "Our own correction for the longest sound waves, which phono3py's mesh samples poorly, gives 12% of the conductivity.", "The grains' walls are taken to scatter every phonon. The conductivity in grains includes 0.16 W/(m K) of tunnelling, which was calculated again with the walls' scattering added to the modes' widths.", "Tunnelling isn't calculated again for the mean values without four-phonon scattering and with one isotope of each element, but is held at 0.16 W/(m K).", "By the fitted force constants, the lowest optical mode at Γ is 38 cm⁻¹, moving the atoms mostly perpendicular to c, with 78% of its kinetic energy on Te (56% on Te1 and 23% on Te2) and 20% on Na (11% on Na1); and the lowest mode of the waves that double the cell, at M, is 24 cm⁻¹, moving the atoms mostly perpendicular to c, with 73% of its kinetic energy on Te (55% on Te2 and 18% on Te1), 17% on Na and 10% on Mn. Under 40 cm⁻¹ the fit can be off by tens of cm⁻¹, and can hide a weak instability. A mode can be low because its atoms are heavy, so these shares needn't show which atom is held most loosely.", "At 300 K its phonons are strongly damped. Heat then also shifts their frequencies, which is left out, and can change the value by a third or more.", "A separate calculation of its harmonic spectrum, by frozen waves, found no imaginary mode at its own wavevectors.", "The remaining notes are on the crystal's structure and ground state.", "The ground state's band edges weren't searched for again with spin–orbit coupling, so its gap with that may be too wide."]}, "run_times": {"this_property": ["Drawing of randomly displaced supercells: 2 s on 4 vCPUs (AMD EPYC).", "r²SCAN+rVV10 single point, 36 runs (spin-polarised): from 57 s (176 atoms, 1 k-point) to 6.6 min (220 atoms, 4 k-points) on 16 vCPUs (AMD EPYC), summing to 83 min.", "PBEsol+U single point, 2 runs (44 atoms, spin-polarised): 26 s (16 k-points) and 37 s (32 k-points) on 16 vCPUs (AMD EPYC).", "PBEsol+U relaxation (44 atoms, 16 k-points, spin-polarised, 4 steps): 32 s on 16 vCPUs (AMD EPYC).", "PBEsol+U single point with band energies, 2 runs (44 atoms, 32 k-points, spin-polarised): 49 s (bands at 5 k-points) and 4.0 min (bands at 49 k-points) on 16 vCPUs (AMD EPYC).", "PBEsol+U DFPT permittivity and Born charges with their ground state (44 atoms, 16 k-points, further k-points of its own for the field's response, spin-polarised): 7.1 min on 16 vCPUs (AMD EPYC).", "phono3py and FourPhonon, phonon Boltzmann transport with three-phonon scattering and randomly sampled four-phonon processes, after a fit of force constants to given forces (22 atoms, 343 three-phonon q-points): 3.0 min on 16 vCPUs (AMD EPYC).", "Together these used 26 vCPU-hours."]}}